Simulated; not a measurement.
{"formula": "Cu3SiS4", "space_group": "I-42m", "property": "Bader charges", "method": {"name": "r²SCAN, with Bader's analysis of the density", "program": "our DFT code", "known_error": "In our tests on over 100 crystals, our DFT code's and VASP's mean charges of an element differed by 0.01 e in the median, and by about 0.3 e at most, in perchlorates, where our DFT code's match a calculation with all the electrons."}, "notes": ["A Bader charge is not an oxidation state: in a salt it's usually smaller, and in an alloy it also counts how the atoms share the space.", "Our own script averages the atoms' charges, and gives any maximum of the density on a bond between two like atoms of a non-metal or metalloid to those atoms.", "Electrons between the atoms, as in an electride, count as an atom's unless the density has a maximum there."], "structure": {"cell": {"a": 5.187, "c": 10.357}, "sites": [["Cu", "2a", 0, 0, 0], ["Cu", "4d", 0, 0.5, 0.25], ["Si", "2b", 0, 0, 0.5], ["S", "8i", 0.2386, 0.2386, 0.379]], "relaxed_in": "r²SCAN", "starting_structure": "a calculated one from the Alexandria database"}, "values": {"mean_charges_e": {"Cu": 0.6, "Si": 2.6, "S": -1.1}, "mean_basin_volumes_Å3": {"Cu": 13.1, "Si": 6.2, "S": 23.4}}, "ground_state": {"method": "r²SCAN", "program": "our DFT code", "energy_above_hull_meV_per_atom": 0, "magnetic_order": "none"}, "run_times": {"this_property": ["Our DFT code, r²SCAN single point with Bader charges (8 atoms, 600 k-points): 25 s on 4 vCPUs (AMD EPYC)."]}}